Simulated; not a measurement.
{"formula": "Ta4VGe3", "space_group": "I4/mcm", "property": "orbital make-up of the electronic states", "method": {"name": "r²SCAN, with Löwdin's projections of the states", "program": "our DFT code", "known_error": "In our tests on 61 crystals, our DFT code and VASP agreed within 0.05 eV on a centre and 1 point on a share nine times in ten, but another choice of orbitals often changes a share by 10 to 60% of itself, and typically moves a centre by 0.1 eV, or by 0.3 for an early metal's d and 0.7 for a metal's p."}, "notes": ["Our DFT code projects the states on free atoms' orbitals, made orthogonal by Löwdin's method, and our own script averages over energy, so counts and shares are approximate.", "A shell's centre is the mean energy of the middle 80% of its filled states, over all its element's atoms, and its marks are the means around their 10% and 90% points. Its count includes its share of the bonds, so a formally empty shell has one too.", "Energies are from the Fermi level, and states are counted down to −17 eV. A shell may have gaps between its marks, so its centre is a mean and needn't be a level. Weight in a distant band can pull a mark far out, and the centre too.", "Densities of states are of both spins, and are converged to about 5%, except beside narrow peaks and in dips. Those at the Fermi level are averaged over about 0.1 eV, so beside a steep edge they take in its tail.", "The rest of the states lies in shells that aren't named, such as most elements' outer s, or in no orbital, as between the atoms. Most metals' empty p shells aren't projected on, so their neighbours' counts and shares take in part of that weight.", "These states are calculated without spin–orbit coupling, which would split Ta 5d."], "caution": "The crystal's structure or ground state is in some doubt; see the notes after the results.", "structure": {"cell": {"a": 10.066, "c": 5.007}, "sites": [["Ta", "16k", 0.0781, 0.2226, 0], ["V", "4b", 0, 0.5, 0.25], ["Ge", "4a", 0, 0, 0.25], ["Ge", "8h", 0.1596, 0.6596, 0]], "relaxed_in": "r²SCAN", "starting_structure": "a calculated one from the Alexandria database"}, "values": {"filled_shells": {"Ta 5d": {"electrons_per_atom": 4.1, "centre_eV": -2.59, "lower_mark_eV": -6.6, "upper_mark_eV": -0.6}, "V 3d": {"electrons_per_atom": 3.9, "centre_eV": -1.77, "lower_mark_eV": -4.1, "upper_mark_eV": -0.4}, "Ge 4s": {"electrons_per_atom": 1.2, "centre_eV": -9.93, "lower_mark_eV": -12.1, "upper_mark_eV": -5.8}, "Ge 4p": {"electrons_per_atom": 3.0, "centre_eV": -4.17, "lower_mark_eV": -7.1, "upper_mark_eV": -2.1}}, "states_at_the_fermi_level_per_eV_per_atom": 0.35, "mean_states_per_eV_per_atom_in_ranges_from_the_fermi_level": {"−1.5 to 0 eV": 0.6, "−0.3 to 0 eV": 0.57, "0 to 0.3 eV": 0.37, "0 to 1.5 eV": 0.51}, "shares_at_the_fermi_level_percent": {"Ta 5d": 66, "V 3d": 16, "Ge 4p": 9, "Ge 4s": 1, "the rest": 8}, "states_at_the_fermi_level_per_eV_per_atom_of_its_element": {"Ta 5d": 0.47, "V 3d": 0.46, "Ge 4s": 0.008, "Ge 4p": 0.084}}, "ground_state": {"method": "r²SCAN", "program": "our DFT code", "energy_above_hull_meV_per_atom": 10, "magnetic_order": "antiferromagnetic"}, "notes_on_the_results": {"notes": ["Within 1.5 eV of the Fermi level the density of states, per eV and atom and averaged over about 0.1 eV, is highest (0.94) at the lower end of that range. Within 1.5 eV of the Fermi level it is lowest (0.29) at +0.10 eV.", "The remaining notes are on the crystal's structure and ground state.", "Only some starts reach its moments, and DFT often gives such a metal moments that the real one lacks, so this one's may not be real."]}, "run_times": {"this_property": ["Our DFT code, r²SCAN single point with density of states (16 atoms, 8×8×8 k-mesh, 15×15×15 k-mesh for the density of states, spin-polarised): 5.3 min on 16 vCPUs (AMD EPYC)."]}}